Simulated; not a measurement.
{"material": "amorphous Hf₅₇Si₃₄Sc₉ oxide", "family": "amorphous high-κ oxides", "design": {"base": "Hf", "second": "Si", "second_percent": 34, "third": "Sc", "third_percent": 9, "fourth": null, "fourth_percent": 0, "nitrogen": 0}, "nominal_atomic_percent": {"Hf": 19.29, "O": 66.16, "Sc": 3.05, "Si": 11.51}, "method": "One cell of this glass, which learned potentials quenched from the melt and DFT then relaxed. One cell's values scatter about the glass's. Springs kept the hot anions from pairing. So fast a quench leaves more disorder than a real glass has, and the composition may really crystallise or unmix. VASP then calculated the cells in r²SCAN+rVV10 at one k-point, without spin. A cell counts as relaxed if no force is over 0.15 eV/Å. A learned potential proposes how the ions follow a strain or a field, and directions in which it slides are pinned. That can leave one cell's modulus a fifth too high. The moduli are Voigt's averages, an upper bound. Neighbours are counted within 1.32 times the cation's usual distance to its three nearest anions, and their means are over the cations. The mean bond length averages each kind of bond's median. The formation energy is from the elements' crystals and molecules, whose runs had their own cutoff and k-meshes, with no correction. The electrons' responses are plain r²SCAN's. The spectrum is of independent electrons on a finer mesh, with the empty bands raised by HSE06's shift. Tauc's line is fitted where α is 30,000 to 200,000 per cm, and no gap is given where it ends well below the cells' lowest transitions. The index is at 633 nm, from ε∞ in a finite field, with that spectrum's dispersion.", "check_against_measurements": {"summary": "Against measurements on dense films and bulk glasses of oxides and oxynitrides, this method's mean error, and its root-mean-square error in a change, were: density 1% low and 5% (45 cases); Young's modulus 18% low and 21% (29 cases); index 1% high and 3% (34 cases); dielectric constant κ 3% low and 37% (76 cases); Tauc gap 13% low and 23% (31 cases, and 1 with no value). Over amorphous materials of all sorts, they were 1% high and 2% for 50 bond lengths, and 1% high and 13% for 53 coordination numbers. No formation energy or thermal conductivity was compared.", "properties": {"density": {"bar": "met", "least_change_taken_as_resolved": "12%"}, "Young's modulus": {"bar": "missed, with an error in a change of 21% (23% among films), against a bar of 11% and 64% for predicting no change", "least_change_taken_as_resolved": "26%"}, "refractive index": {"bar": "missed, with an error in a change of 4.1% among films, against a bar of 3.5% and 19% for predicting no change", "least_change_taken_as_resolved": "7%"}, "dielectric constant κ": {"bar": "missed, with an error in a change of 37% (45% among films), against a bar of 15% and 90% for predicting no change", "least_change_taken_as_resolved": "57%"}, "Tauc gap": {"bar": "missed, with an error in a change of 23%, against a bar of 9% and 39% for predicting no change", "least_change_taken_as_resolved": "26%"}, "mean bond length": {"bar": "missed, with an error in a change of 2.7% among films, against a bar of 2% and 22% for predicting no change", "least_change_taken_as_resolved": "4%"}, "mean coordination number": {"bar": "missed, with an error in a change of 13% (15% among films), against a bar of 10% and 69% for predicting no change", "least_change_taken_as_resolved": "17%"}}}, "atoms_in_the_cell": {"Hf": 19, "O": 65, "Sc": 2, "Si": 12}, "density_g_per_cm3": 6.55, "youngs_modulus_gpa": 87.699, "mean_coordination": 5.242, "mean_bond_length_angstrom": 1.961, "formation_energy_ev_per_atom": -3.415, "static_dielectric_constant": 13.318, "refractive_index": 1.88, "tauc_gap_ev": 5.967, "bulk_modulus_gpa": 69.255, "shear_modulus_gpa": 34.019, "electronic_dielectric_constant": 3.454, "hse06_gap_between_levels_at_gamma_ev": 5.595, "failures": [], "structure_from_the_learned_potential": {"cubic_cell_side_angstrom": 10.75, "positions_angstrom": {"Hf": [[7.225, 10.233, 1.292], [4.063, 3.272, 7.006], [9.526, 3.42, 7.136], [2.167, 9.553, 4.621], [10.31, 8.877, 2.497], [8.355, 4.558, 4.075], [5.307, 9.842, 3.996], [7.03, 1.918, 9.642], [0.83, 4.387, 4.228], [10.237, 7.155, 5.462], [7.333, 7.398, 2.974], [4.099, 9.021, 7.401], [7.885, 4.894, 0.449], [1.749, 5.17, 8.278], [7.947, 1.454, 4.247], [3.485, 6.493, 5.033], [3.509, 7.105, 10.462], [0.521, 5.652, 1.141], [9.264, 9.867, 9.128]], "O": [[8.304, 2.974, 5.509], [8.405, 4.995, 7.484], [6.918, 6.638, 0.132], [4.29, 3.185, 2.573], [4.407, 5.412, 0.311], [8.567, 2.387, 8.471], [5.816, 4.219, 7.194], [0.8, 1.008, 9.41], [5.142, 2.775, 10.605], [9.099, 2.803, 3.033], [2.088, 8.55, 6.442], [5.08, 8.081, 9.539], [0.408, 7.488, 1.515], [2.737, 1.987, 7.685], [1.754, 2.879, 3.19], [6.92, 4.177, 9.535], [2.874, 4.827, 6.525], [6.619, 3.288, 3.735], [8.82, 7.842, 6.535], [8.257, 0.386, 10.356], [6.63, 6.533, 8.259], [2.287, 0.461, 0.693], [1.797, 5.888, 10.25], [2.214, 5.166, 2.339], [6.285, 0.632, 2.86], [6.68, 8.539, 4.565], [1.48, 9.691, 2.626], [2.766, 10.263, 8.306], [6.073, 1.164, 7.989], [6.683, 0.364, 5.457], [7.575, 5.433, 2.339], [0.271, 8.817, 4.546], [6.109, 9.329, 7.284], [2.712, 7.591, 8.606], [4.435, 2.711, 5.154], [5.993, 8.821, 2.19], [7.255, 6.077, 4.781], [0.32, 2.829, 5.585], [10.675, 1.893, 0.976], [10.312, 4.932, 2.824], [0.403, 3.885, 8.219], [4.624, 7.29, 6.447], [8.74, 0.533, 2.271], [9.68, 0.686, 4.879], [7.81, 8.615, 9.528], [5.827, 0.407, 0.176], [9.255, 7.408, 3.642], [1.658, 0.675, 4.718], [9.917, 5.093, 5.354], [2.772, 3.286, 0.596], [4.624, 5.168, 4.152], [0.633, 6.675, 7.381], [1.488, 6.225, 4.753], [3.113, 8.601, 0.86], [0.544, 0.631, 7.009], [8.366, 10.59, 7.548], [10.592, 10.047, 0.436], [3.647, 8.204, 3.947], [4.044, 10.079, 5.626], [0.234, 8.973, 8.547], [3.853, 10.607, 2.575], [8.45, 8.649, 1.681], [3.545, 4.218, 8.941], [8.068, 2.761, 0.702], [9.699, 5.243, 0.017]], "Sc": [[4.76, 1.393, 1.434], [6.934, 7.453, 6.261]], "Si": [[6.83, 0.039, 7.072], [2.705, 9.935, 1.631], [4.03, 3.949, 10.464], [2.726, 3.638, 2.192], [6.627, 7.526, 9.586], [9.199, 1.998, 1.634], [5.072, 3.62, 3.995], [0.353, 1.19, 5.475], [6.937, 4.91, 8.083], [1.328, 8.092, 7.832], [1.769, 0.775, 8.099], [0.701, 0.648, 0.225]]}}, "structure_relaxed_by_dft": {"cubic_cell_side_angstrom": 10.719, "positions_angstrom": {"Hf": [[7.274, 10.135, 1.168], [4.09, 3.189, 7.03], [9.507, 3.447, 7.074], [2.185, 9.492, 4.636], [10.316, 8.825, 2.525], [8.347, 4.544, 4.063], [5.301, 9.806, 3.953], [7.015, 1.962, 9.595], [0.861, 4.354, 4.239], [10.212, 7.129, 5.472], [7.319, 7.372, 2.963], [4.084, 8.972, 7.413], [7.828, 4.91, 0.443], [1.769, 5.129, 8.255], [7.915, 1.437, 4.173], [3.492, 6.443, 5.045], [3.497, 7.078, 10.452], [0.533, 5.59, 1.156], [9.247, 9.948, 9.007]], "O": [[8.287, 2.945, 5.465], [8.372, 5.019, 7.414], [6.912, 6.679, 0.143], [4.262, 3.11, 2.583], [4.422, 5.4, 0.343], [8.524, 2.423, 8.404], [5.762, 4.308, 7.144], [0.666, 0.891, 9.367], [5.165, 2.778, 10.61], [9.054, 2.806, 2.99], [2.087, 8.489, 6.447], [5.038, 8.077, 9.494], [0.469, 7.419, 1.572], [2.663, 1.978, 7.708], [1.697, 2.797, 3.17], [6.88, 4.209, 9.48], [2.876, 4.755, 6.499], [6.602, 3.258, 3.705], [8.81, 7.873, 6.561], [8.343, 0.491, 10.291], [6.679, 6.6, 8.256], [2.243, 0.469, 0.674], [1.815, 5.832, 10.244], [2.212, 5.087, 2.398], [6.293, 0.609, 2.787], [6.697, 8.544, 4.542], [1.502, 9.662, 2.653], [2.705, 10.202, 8.289], [5.972, 1.298, 7.89], [6.611, 0.39, 5.388], [7.546, 5.413, 2.337], [0.279, 8.787, 4.569], [6.069, 9.367, 7.285], [2.698, 7.53, 8.603], [4.437, 2.673, 5.164], [5.994, 8.788, 2.145], [7.239, 6.068, 4.781], [0.318, 2.79, 5.569], [10.631, 1.922, 0.936], [10.293, 4.903, 2.845], [0.406, 3.861, 8.2], [4.625, 7.258, 6.459], [8.691, 0.543, 2.205], [9.656, 0.653, 4.788], [7.704, 8.786, 9.634], [5.878, 0.405, 0.094], [9.246, 7.34, 3.659], [1.69, 0.65, 4.748], [9.917, 5.05, 5.36], [2.757, 3.271, 0.584], [4.617, 5.127, 4.133], [0.624, 6.627, 7.382], [1.494, 6.217, 4.76], [3.094, 8.594, 0.843], [0.475, 0.584, 6.983], [8.272, 10.649, 7.481], [10.551, 9.986, 0.547], [3.671, 8.156, 3.944], [4.048, 10.017, 5.611], [0.204, 8.911, 8.556], [3.87, 10.583, 2.525], [8.466, 8.588, 1.712], [3.574, 4.187, 8.925], [8.002, 2.79, 0.68], [9.656, 5.236, 0.049]], "Sc": [[4.86, 1.361, 1.439], [6.933, 7.464, 6.236]], "Si": [[6.728, 0.124, 7.01], [2.688, 9.927, 1.616], [4.037, 3.938, 10.459], [2.7, 3.546, 2.193], [6.606, 7.59, 9.579], [9.148, 2.009, 1.582], [5.057, 3.579, 3.99], [0.34, 1.152, 5.437], [6.91, 4.958, 8.036], [1.317, 8.046, 7.84], [1.703, 0.742, 8.077], [0.652, 0.623, 0.246]]}}, "run_times": ["melt and quench on the learned potential PET-MAD-S 1.6 (with VASP's single points, to correct its pressure), 6 runs (98 to 101 atoms): 6,146 to 6,949 s each on 4 vCPUs (AMD EPYC).", "r²SCAN+rVV10 relaxation in VASP, 6 runs (98 to 101 atoms): 450 to 6,605 s each on 16 vCPUs (AMD EPYC).", "r²SCAN response to a field in VASP, 4 runs (98 to 101 atoms): 1,652 to 2,692 s each on 16 vCPUs (AMD EPYC).", "r²SCAN+rVV10 force constants in VASP, 4 runs (98 to 101 atoms): 666 to 823 s each on 16 vCPUs (AMD EPYC).", "r²SCAN+rVV10 elastic constants in VASP, 6 runs (98 to 101 atoms): 1,010 to 1,615 s each on 16 vCPUs (AMD EPYC, Intel Xeon).", "HSE06 levels in VASP, 4 runs (98 to 101 atoms): 147 to 407 s each on 16 vCPUs (AMD EPYC, Intel Xeon).", "r²SCAN optical spectrum in VASP, 4 runs (98 to 101 atoms): 749 to 807 s each on 16 vCPUs (AMD EPYC, Intel Xeon)."]}